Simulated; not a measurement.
{"formula": "NbSbO4", "space_group": "Pna2_1", "property": "relaxed structure and ground state", "method": {"name": "PBE+D3", "program": "dft", "in_general": "The crystal is relaxed with density functional theory in a plane-wave PAW code, using PBE+D3, with spin. That is PBE, a GGA functional, with the D3(BJ) correction for dispersion forces. DFT starts from a learned potential's guess (PET-MAD or PET-OMat) where that lies near the starting structure, and from the starting structure too where the guess goes far. A few collinear magnetic orders are tried wherever a moment survives, and the relaxation keeps the starting symmetry unless such an order lowers it. All this is at 0 K, for perfectly ordered crystals, without zero-point energy, spin–orbit coupling or a Hubbard U."}, "structure": {"cell": {"a": 5.586, "b": 4.934, "c": 11.858}, "sites": [["Nb", "4a", 0.1061, 0.0125, 0], ["Sb", "4a", 0.0356, 0.4565, 0.2526], ["O", "4a", 0.0741, 0.7013, 0.4359], ["O", "4a", 0.1382, 0.2175, 0.541], ["O", "4a", 0.1478, 0.8359, 0.8378], ["O", "4a", 0.1794, 0.1653, 0.1473]], "relaxed_in": "PBE+D3", "starting_structure": "a measured one from the Crystallography Open Database", "before_relaxation": {"space_group": "Pna2_1", "cell": {"a": 5.557, "b": 4.932, "c": 11.795}, "sites": [["Nb", "4a", 0.1055, 0.0083, 0], ["Sb", "4a", 0.0255, 0.4484, 0.2516], ["O", "4a", 0.0818, 0.7112, 0.4418], ["O", "4a", 0.1303, 0.2233, 0.5443], ["O", "4a", 0.1529, 0.8324, 0.8397], ["O", "4a", 0.1779, 0.1655, 0.1505]]}}, "values": {"volume_Å3_per_atom": 13.62, "density_g_per_cm3": 5.66, "formation_energy_eV_per_atom": -2.132, "band_gap_eV": 2.7, "least_direct_gap_eV": 2.79, "magnetic_order": "none"}, "measured": ["Measured at an unlisted temperature: a = 5.557 Å, b = 4.932 Å and c = 11.795 Å (Kristallografiya 26, 341, 1981; COD 1530606). The relaxed volume is 1.1% larger. In the measured cell, the relaxed fractional coordinates put every atom within 0.08 Å of its measured place."], "notes_on_the_results": {"notes": ["Relaxed NbSbO₄: space group Pna2_1, 24 atoms in the primitive cell, 13.62 Å³ per atom, 5.66 g/cm³", "Neighbours: Nb has 6 O at 1.84 to 2.15 Å [NbO₆ octahedron, uneven bonds, angles 77 to 101°]. Sb has 5 O (3 at 2.04 to 2.12 and 2 at 2.42 to 2.50 Å). O1 has 2 Nb at 1.89 and 2.15 Å (128° apart) and 1 Sb at 2.50 Å. O2 has 2 Nb at 1.84 and 2.10 Å (151° apart). O3 has 2 Sb at 2.04 and 2.12 Å and 1 Nb at 2.12 Å. O4 has 1 Nb at 1.95 Å and 2 Sb at 2.07 and 2.42 Å. The shortest Sb–Sb distance is 3.46 Å, Nb–Sb 3.56 Å and Nb–Nb 3.65 Å.", "Formation energy: −2.132 eV per atom, from bcc Nb (space group Im-3m), rhombohedral Sb (space group R-3m) and O₂ molecules.", "Magnetism: no moments survive from a start with parallel spins.", "Band gap (PBE+D3): 2.70 eV, indirect, from Γ to a point near k = (0.44, 0.32, 0). The least direct gap is 2.79 eV, at a point near k = (0, 0.18, 0). Here k is in the reciprocal axes of the conventional cell."]}, "run_times": {"this_calculation": ["PBE+D3 single point, 2 runs (24 atoms): 26 s (36 k-points, spin-polarised) and 30 s (120 k-points) on 4 vCPUs (AMD EPYC).", "PBE+D3 relaxation (24 atoms, 36 k-points, 8 steps): 33 s on 4 vCPUs (AMD EPYC).", "PBE+D3 single point with band energies (24 atoms, 24 k-points, bands at 71 k-points): 12 s on 16 vCPUs (AMD EPYC).", "PBE+D3 single point with band energies, 2 runs (24 atoms, 24 k-points): 19 s (bands at 20 k-points) and 23 s (bands at 31 k-points) on 4 vCPUs (AMD EPYC).", "s-dftd3, D3 dispersion energies at several volumes (24 atoms): 1 s on 4 vCPUs (AMD EPYC).", "Together these used 12 vCPU-minutes."]}}